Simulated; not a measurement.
{"formula": "Ni3CuO", "space_group": "Pm-3m", "property": "relaxed structure and formation energy", "method": {"name": "r²SCAN", "program": "dft", "known_error": "On magnetic metals in our tests, it missed measured formation enthalpies by 0.08 eV per atom and volumes by 2% on average. Its competing phases and elements may have used any of our builds. Put on one zero, their energies agreed within 0.13 meV per atom in nine of ten, but about one magnetic run in fifty ended in another state."}, "notes": ["A learned potential took the relaxation's first steps, and DFT finished it. No distortion of lower symmetry was looked for, except any that an order of spins or orbitals brings, so the crystal may be unstable against one.", "The hull is built from a list of measured and predicted phases of these elements, in the same method. Most of those were relaxed by a learned potential and then loosely by DFT, which in a few left the potential's cell as it was.", "In our tests the cohesive energies of 22 transition metals missed by 0.4 eV per atom on average, and a compound carries its elements' errors in proportion.", "The states at the Fermi level are averaged over about 0.1 eV.", "The formation energy is relative to ferromagnetic fcc Ni, fcc Cu and O₂ molecules.", "Our list of phases has no other structure of this formula, so none was compared."], "caution": "Some of these results are doubtful; see the notes after them.", "values": {"formation_energy_eV_per_atom": -0.154, "energy_above_hull_meV_per_atom": 313, "cohesive_energy_eV_per_atom": 4.29, "band_gap_eV": 0.0, "states_at_fermi_level_per_eV_per_atom": 0.52, "unenhanced_sommerfeld_coefficient_mJ_per_K2_per_mol_of_atoms": 1.23, "density_g_per_cm3": 8.09, "volume_Å3_per_atom": 10.5, "magnetic_order": "antiferromagnetic", "kind_of_order_is_decided_in_this_method": true, "net_moment_μB_per_formula_unit": 0.0, "dimensions_of_bonding": 3, "is_polar": false, "nearest_neighbours_Å": {"Ni–O": 1.87, "Ni–Cu": 2.65}, "neighbours": {"Ni": "2 O at 1.87 Å (180° apart), 8 Ni at 2.65 Å and 4 Cu at 2.65 Å", "Cu": "12 Ni at 2.65 Å [cuboctahedron]", "O": "6 Ni at 1.87 Å [ONi₆ octahedron]"}, "shortest_distances_of_other_pairs_Å": {"Cu–Cu": 3.74}, "lowest_mixture_of_other_formulas": [{"formula": "NiO", "space_group": "Fm-3m", "share_of_atoms": 0.4, "formation_energy_eV_per_atom": -1.167, "structure_is_from": "the Materials Project"}, {"formula": "Ni", "share_of_atoms": 0.4}, {"formula": "Cu", "share_of_atoms": 0.2}], "energy_above_that_mixture_meV_per_atom": 313}, "structure": {"cell": {"a": 3.744}, "sites": [["Ni", "3c", 0, 0.5, 0.5], ["Cu", "1a", 0, 0, 0], ["O", "1b", 0.5, 0.5, 0.5]], "relaxed_in": "r²SCAN", "before_relaxation": {"source": "a calculated one from the Alexandria database", "space_group": "Pm-3m", "cell": {"a": 3.864}, "sites": [["Ni", "3c", 0, 0.5, 0.5], ["Cu", "1a", 0, 0, 0], ["O", "1b", 0.5, 0.5, 0.5]]}}, "notes_on_the_results": {"notes": ["DFT often gives a metal weak moments that the real one lacks, so this one's may not be real.", "In its magnetic order, a distortion strains the crystal by up to 2.0%, which is averaged out in the structure that is given."]}, "run_times": {"relaxation_and_ground_state": ["The learned potential PET-OMat, first guess at the structure, which DFT may not use (5 atoms): 11 s on 4 vCPUs (AMD EPYC).", "r²SCAN single point, 11 runs: from 3 s (5 atoms, 686 k-points, spin-polarised, light settings) to 37 s (10 atoms, 432 k-points, spin-polarised, light settings) on 4 vCPUs, summing to 2.2 min.", "r²SCAN single point (10 atoms, 1,024 k-points, spin-polarised): 11 s on 16 vCPUs (AMD EPYC).", "r²SCAN relaxation, 2 runs (spin-polarised, 6 steps): 5 s (5 atoms, 686 k-points) and 12 s (10 atoms, 7×7×7 k-mesh) on 4 vCPUs (AMD EPYC 9R45).", "r²SCAN single point (10 atoms, 432 k-points, spin-polarised, light settings): 2.0 min on 4 vCPUs (Intel Xeon Platinum 8375C).", "r²SCAN single point with band energies (10 atoms, 1,024 k-points, bands at 209 k-points, spin-polarised): 24 s on 4 vCPUs (AMD EPYC 9R05).", "Together these used 23 vCPU-minutes."]}}